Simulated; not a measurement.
{"formula": "Y5Cu4Ag", "space_group": "P4/mmm", "property": "electric field gradients and quadrupole couplings", "method": {"name": "r²SCAN", "program": "dft", "known_error": "In our tests on 74 crystals, 83 quadrupole couplings of various elements lay typically 10% from the measured ones, and within 25% four times in five, though small ones can be far off."}, "caution": "Some of these results are doubtful; see the notes after them.", "values": {"sites": null}, "structure": {"cell": {"a": 3.491, "c": 17.539}, "sites": [["Y", "1a", 0, 0, 0], ["Y", "2g", 0, 0, 0.196], ["Y", "2g", 0, 0, 0.3912], ["Cu", "2h", 0.5, 0.5, 0.0978], ["Cu", "2h", 0.5, 0.5, 0.2946], ["Ag", "1d", 0.5, 0.5, 0.5]], "relaxed_in": "r²SCAN", "starting_structure": "a calculated one from the Alexandria database"}, "ground_state": {"method": "r²SCAN", "program": "dft", "energy_above_hull_meV_per_atom": 19, "magnetic_order": "none"}, "notes_on_the_results": {"notes": ["The gradients are for atoms at rest. Vzz is the tensor's principal value of largest size, in 10²¹ V/m², and η its asymmetry. C_Q is the size of eQVzz/h, for ⁶³Cu, which has spin 3/2 and Q = −220 mb (Stone, IAEA, INDC(NDS)-0833, 2021). A site's number counts its element's sites in the structure's order. None is given as a value, since a gradient at Cu didn't settle.", "The gradient at Cu1 didn't settle, since its Vzz of about −0.07 changes by 0.07 on a coarser mesh of k-points.", "At Cu2, Vzz = +0.36 along c and η = 0, so ⁶³Cu has C_Q = 1.89 MHz and its NQR line at 0.945 MHz. A coarser mesh of k-points changes it by 9%.", "By Löwdin's projections, Cu2's d orbitals hold 9.70 electrons, and dxy + dx²−y² − (dxz + dyz)/2 − dz² is 0.00, with z along the axis of Vzz. These counts move charge from anions to cations, so they compare only between sites with like neighbours, and to about 0.03 electron. A positive imbalance makes Vzz more positive, but uneven p orbitals, which aren't counted, often outweigh it.", "Vzz at other sites: Y1 +0.55, Y2 +0.63, Y3 −0.50, Ag −1.11.", "At another element's site that isn't called unsure, a coarser mesh of k-points may change the gradient by up to a quarter, or by 0.04 × 10²¹ V/m² where it is small."]}, "run_times": {"this_property": ["r²SCAN single point with electric field gradients, 2 runs (10 atoms): 12 s (900 k-points) and 20 s (1,944 k-points) on 16 vCPUs (AMD EPYC).", "r²SCAN single point (10 atoms, 392 k-points): 37 s on 4 vCPUs (AMD EPYC).", "Together these used 11 vCPU-minutes."]}}